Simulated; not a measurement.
{"formula": "La2Ni2Sb", "space_group": "P4/mbm", "property": "orbital make-up of the electronic states", "method": {"name": "r²SCAN, with Löwdin's projections of the states", "program": "our DFT code", "known_error": "In our tests on 61 crystals, our DFT code and VASP agreed within 0.05 eV on a centre and 1 point on a share nine times in ten, but another choice of orbitals often changes a share by 10 to 60% of itself, and typically moves a centre by 0.1 eV, or by 0.3 for an early metal's d and 0.7 for a metal's p."}, "notes": ["Our DFT code projects the states on free atoms' orbitals, made orthogonal by Löwdin's method, and our own script averages over energy, so counts and shares are approximate.", "A shell's centre is the mean energy of the middle 80% of its filled states, over all its element's atoms, and its marks are the means around their 10% and 90% points. Its count includes its share of the bonds, so a formally empty shell has one too.", "Energies are from the Fermi level, and states are counted down to −12 eV, or −17 for La 5d, Sb 5s and Sb 5p. A shell may have gaps between its marks, so its centre is a mean and needn't be a level. Weight in a distant band can pull a mark far out, and the centre too.", "Densities of states are of both spins, and are converged to about 5%, except beside narrow peaks and in dips. Those at the Fermi level are averaged over about 0.1 eV, so beside a steep edge they take in its tail.", "The rest of the states lies in shells that aren't named, such as most elements' outer s, or in no orbital, as between the atoms. Most metals' empty p shells aren't projected on, so their neighbours' counts and shares take in part of that weight.", "The d shell of La is wide enough to take in part of the neighbours' states, so its weight in the filled states and at the Fermi level can be too high.", "The f shell of La is empty in the free atom, so its count is mixed in from other states, and its weight in the filled states and at the Fermi level depends much on the projection.", "These states are calculated without spin–orbit coupling, which would split Sb 5p."], "structure": {"cell": {"a": 7.382, "c": 4.102}, "sites": [["La", "4g", 0.1829, 0.6829, 0], ["Ni", "4h", 0.384, 0.884, 0.5], ["Sb", "2b", 0, 0, 0.5]], "relaxed_in": "r²SCAN", "starting_structure": "a calculated one from the Alexandria database"}, "values": {"filled_shells": {"La 5d": {"electrons_per_atom": 2.3, "centre_eV": -2.4, "lower_mark_eV": -5.7, "upper_mark_eV": -0.5}, "La 4f": {"electrons_per_atom": 0.2, "centre_eV": -1.48, "lower_mark_eV": -3.1, "upper_mark_eV": -0.3}, "Ni 3d": {"electrons_per_atom": 8.9, "centre_eV": -1.65, "lower_mark_eV": -2.5, "upper_mark_eV": -0.7}, "Sb 5s": {"electrons_per_atom": 1.5, "centre_eV": -9.5, "lower_mark_eV": -9.8, "upper_mark_eV": -7.3}, "Sb 5p": {"electrons_per_atom": 3.6, "centre_eV": -2.91, "lower_mark_eV": -4.4, "upper_mark_eV": -0.7}}, "states_at_the_fermi_level_per_eV_per_atom": 0.73, "mean_states_per_eV_per_atom_in_ranges_from_the_fermi_level": {"−1.5 to 0 eV": 1.4, "−0.3 to 0 eV": 0.59, "0 to 0.3 eV": 0.67, "0 to 1.5 eV": 0.69}, "shares_at_the_fermi_level_percent": {"La 5d": 42, "Ni 3d": 28, "Sb 5p": 9, "La 4f": 5, "the rest": 16}, "states_at_the_fermi_level_per_eV_per_atom_of_its_element": {"La 5d": 0.76, "La 4f": 0.096, "Ni 3d": 0.52, "Sb 5s": 0.014, "Sb 5p": 0.31}}, "ground_state": {"method": "r²SCAN", "program": "our DFT code", "energy_above_hull_meV_per_atom": 152, "magnetic_order": "none"}, "notes_on_the_results": {"notes": ["Within 1.5 eV of the Fermi level the density of states, per eV and atom and averaged over about 0.1 eV, is highest (2.85) at −1.30 eV. It stays above half of that from −2.63 to −0.98 eV, which reaches beyond those 1.5 eV. Within 1.5 eV of the Fermi level it is lowest (0.39) at +0.40 eV."]}, "run_times": {"this_property": ["Our DFT code, r²SCAN single point with density of states (10 atoms, 225 k-points, 1,296-point k-mesh for the density of states): 23 s on 16 vCPUs (AMD EPYC)."]}}